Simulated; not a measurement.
{"material": "amorphous SiO₂/largely crystalline HfO₂ with an oxide layer of 50% Ce and 50% Ge", "family": "dipole layers between amorphous silica and largely crystalline hafnia", "design": {"dopant": "Ge", "codopant": "Ce", "share": 50}, "added_cations_1e14_per_cm2": {"Ce": 3.63, "Ge": 3.63}, "method": "Learned potentials made this structure. NEP89 quenched the two films, and PET-MAD relaxed them, and then, with every mass set to 25 u, melted the middle of the stack at 5000 K, held it at 3200 K for 4.5 ps, cooled it to 1400 K in 9 ps and then to 100 K, and relaxed it. r²SCAN at 500 eV (PAW, Γ point, dipole correction) then relaxed it for up to 12 steps, towards 0.12 eV/Å. Atoms tagged 0 stayed where the potentials put them, and those tagged 2 moved as one body. The undoped stacks' and crystalline oxides' values were calculated beforehand in the DFT code, with the same PAW files. A threshold shift is the vacuum step of a blank, which is the same stack with a layer of HfO₂, less this stack's.", "check_against_measurements": "This method missed its check: for six elements, differences between mean shifts were 0.32 V off, where 0.25 was allowed and predicting no change gives 0.44. That supports a large change's direction, and not its size. The other quantities are unchecked. No measured shift was compared for Ce. No measured shift was compared for Ge.", "limits": "There is no silicon channel, gate metal or fixed charge, and the layer was put at the interface by hand. The potentials have no explicit long-range electrostatics. PET-MAD's energies favour large dipoles more than r²SCAN's do, so it probably exaggerates differences between layers. The slab's free faces can set its gap. The melt's height is fixed by an assumed volume for each oxide, which the added thickness mostly repeats.", "note": "This is one small glass. Its step scatters from glass to glass by 0.6 to 1.2 V, depending on the layer, so only the mean of many is a prediction. A state's shares are as the DFT code divides it among the atoms, and another division would give other shares.", "zero_of_the_shifts": "The blank only adds HfO₂ to HfO₂, which should shift nothing, yet its vacuum step lies 0.26 ± 0.05 V from that of the stack with no layer, for an unknown cause. So the zero of these shifts is unsure by about that much, and those from the blank were mostly more negative than the measured ones.", "threshold_shift_of_all_cells_V": {"mean": -0.392, "standard_error": 0.061, "cells": 122, "mean_from_the_stack_with_no_layer": -0.126}, "r2SCAN": {"vacuum_step_hafnia_less_silica_eV": 0.151, "slab_gap_eV": 0.267, "highest_filled_state_shares": {"O": 0.94, "Si": 0.0, "Hf": 0.06, "Ge": 0.0, "Ce": 0.01}, "lowest_empty_state_shares": {"O": 0.04, "Si": 0.0, "Hf": 0.0, "Ge": 0.0, "Ce": 0.96}, "threshold_shift_V": -1.547, "largest_force_left_eV_per_angstrom": 0.109, "dopants": {"Ce": {"effective_coordination_number": 4.41, "oxygen_bond_angstrom": 2.223, "share_of_its_oxygens_on_Si": 0.4, "share_of_its_oxygens_on_Hf": 0.8}, "Ge": {"effective_coordination_number": 4.71, "oxygen_bond_angstrom": 1.819, "share_of_its_oxygens_on_Si": 0.29, "share_of_its_oxygens_on_Hf": 0.82}}, "Si_O_Si_bridges": 41, "oxygens_on_one_Si": 14, "O_O_bonds": 0}, "structure_from_the_learned_potentials": {"cell_angstrom": [10.5, 10.5, 29.0], "elements": "O O Si O Si O O O O O Si Si O O O O O O O Si O O Si O O O O O Si O O O O Si O Si O Si O O Si O O O Si O O O Si O Si Si Si Si Si O O O O O O O O O Si Si Si Si O Si O Si O O O Hf O O O O O O O Hf Hf O O O O O Hf Hf O O O O O O Hf Hf O O Hf O Hf O O Hf Hf O Hf Hf O O Hf O Hf O O Hf O O O O O O Hf O Hf O O Hf O O O Hf O Hf Hf O O Hf Hf O O O O Ge Ce Ge O O O O O O O Ge Ce O O Ce O Ce O O Ge O", "tags": "111011001000011111000100110010101011101010011011010000000011000001111111212212121112222111212211112111111221122112221222212122221122111211222112111111111111111111111111", "positions_angstrom": [[2.777, 3.567, 11.623], [10.302, 4.112, 9.374], [2.383, 0.452, 9.313], [2.556, 7.418, 8.579], [1.778, 2.302, 11.643], [2.074, 8.429, 12.136], [2.048, 0.667, 7.752], [3.734, 3.728, 5.818], [1.6, 9.598, 9.651], [0.396, 8.59, 7.534], [4.088, 7.032, 8.229], [5.14, 9.681, 6.7], [4.251, 5.845, 7.141], [6.968, 8.393, 15.805], [4.975, 0.306, 12.146], [2.51, 8.476, 15.485], [0.398, 7.478, 10.077], [1.254, 5.853, 11.874], [7.866, 5.01, 7.43], [4.957, 4.532, 6.503], [5.914, 10.472, 7.901], [8.292, 10.47, 9.113], [1.022, 4.642, 8.392], [4.654, 8.32, 7.439], [6.423, 1.368, 10.288], [6.158, 9.31, 10.097], [7.579, 8.41, 7.73], [7.849, 2.363, 8.169], [9.738, 3.535, 10.794], [9.134, 9.117, 5.658], [0.324, 3.025, 11.883], [1.551, 3.405, 7.48], [6.998, 4.228, 9.811], [1.189, 8.236, 8.883], [9.774, 8.51, 15.077], [0.875, 7.449, 11.654], [5.097, 7.985, 12.195], [7.139, 3.821, 8.249], [3.804, 5.834, 11.489], [9.204, 5.132, 5.286], [2.48, 5.06, 11.107], [6.347, 9.361, 5.624], [3.873, 10.435, 6.027], [2.168, 5.031, 9.49], [6.681, 6.503, 19.114], [7.524, 7.031, 5.543], [6.671, 3.349, 12.384], [1.748, 1.663, 10.155], [2.306, 0.413, 6.168], [3.944, 0.307, 9.719], [7.704, 5.474, 5.881], [7.001, 9.549, 8.724], [0.225, 5.644, 5.674], [2.143, 3.384, 5.938], [7.676, 8.526, 6.105], [5.615, 3.677, 7.72], [6.231, 4.824, 5.474], [2.024, 1.841, 5.435], [5.012, 6.849, 9.549], [8.886, 2.158, 10.569], [0.423, 7.21, 5.218], [0.58, 5.734, 7.268], [1.295, 9.807, 5.503], [1.266, 4.502, 5.11], [0.193, 8.676, 5.943], [5.085, 6.74, 11.184], [7.182, 4.514, 11.41], [7.869, 1.474, 9.528], [6.463, 5.967, 11.705], [2.355, 9.947, 16.268], [0.777, 3.586, 14.923], [5.326, 0.172, 10.578], [9.14, 6.767, 22.056], [1.664, 0.252, 15.05], [7.39, 9.519, 23.829], [5.642, 8.23, 23.45], [2.465, 7.307, 18.73], [2.144, 4.247, 21.866], [2.727, 2.289, 17.514], [3.894, 1.837, 23.888], [1.972, 5.918, 15.14], [4.783, 6.596, 14.596], [5.412, 7.607, 19.477], [9.146, 2.988, 23.454], [0.391, 0.403, 22.355], [5.648, 4.238, 21.869], [0.396, 1.837, 23.883], [9.677, 0.28, 13.256], [0.563, 0.158, 20.209], [7.392, 5.681, 20.266], [9.14, 8.231, 23.448], [9.28, 10.041, 19.551], [3.887, 9.521, 23.824], [7.391, 7.079, 23.876], [3.664, 2.787, 19.902], [5.806, 2.629, 17.971], [9.093, 1.501, 19.054], [7.262, 2.956, 20.259], [7.392, 5.648, 22.35], [0.245, 1.669, 14.438], [7.333, 10.338, 20.226], [1.835, 10.165, 17.765], [5.552, 9.658, 19.695], [0.828, 2.639, 19.774], [0.636, 6.634, 18.554], [3.889, 7.081, 23.876], [3.892, 4.276, 23.821], [2.114, 4.118, 19.768], [2.173, 1.064, 19.22], [0.387, 9.522, 23.82], [3.89, 5.65, 22.35], [2.259, 4.039, 16.212], [9.988, 8.269, 18.788], [7.396, 1.835, 23.89], [3.892, 0.403, 22.362], [0.393, 4.278, 23.817], [4.65, 1.955, 16.541], [5.646, 9.489, 21.871], [2.142, 6.769, 22.052], [5.646, 2.985, 23.456], [2.144, 1.517, 22.067], [6.337, 1.447, 15.371], [5.641, 6.763, 22.059], [0.399, 5.452, 20.187], [2.139, 9.493, 21.866], [9.144, 4.242, 21.866], [2.145, 2.989, 23.452], [5.645, 1.514, 22.074], [6.383, 7.576, 13.879], [5.85, 10.113, 17.774], [9.142, 1.518, 22.07], [7.393, 0.4, 22.363], [3.834, 5.407, 20.034], [1.986, 1.272, 12.834], [3.868, 0.15, 20.075], [2.141, 8.233, 23.445], [3.6, 5.583, 16.99], [5.53, 3.681, 19.696], [0.391, 5.652, 22.344], [7.396, 4.275, 23.824], [9.136, 9.492, 21.869], [9.147, 3.334, 19.813], [8.778, 8.242, 16.878], [0.392, 7.082, 23.872], [5.685, 5.413, 18.407], [1.423, 4.758, 17.962], [3.901, 3.295, 15.39], [4.055, 6.514, 18.513], [7.212, 1.497, 13.399], [9.295, 9.105, 13.505], [8.821, 4.642, 11.553], [3.927, 0.013, 16.224], [10.095, 6.553, 16.756], [10.09, 7.724, 12.618], [7.596, 9.125, 13.143], [5.11, 9.213, 14.516], [8.169, 6.37, 14.303], [3.442, 6.862, 15.682], [8.304, 1.89, 17.011], [4.468, 7.826, 17.012], [10.147, 1.423, 16.281], [3.334, 9.74, 13.289], [8.715, 2.436, 14.361], [10.133, 5.991, 14.637], [8.786, 3.775, 17.944], [8.63, 10.072, 17.568], [5.416, 9.2, 16.323], [7.618, 7.282, 18.146]]}, "structure_after_r2SCAN": {"cell_angstrom": [10.5, 10.5, 29.0], "elements": "O O Si O Si O O O O O Si Si O O O O O O O Si O O Si O O O O O Si O O O O Si O Si O Si O O Si O O O Si O O O Si O Si Si Si Si Si O O O O O O O O O Si Si Si Si O Si O Si O O O Hf O O O O O O O Hf Hf O O O O O Hf Hf O O O O O O Hf Hf O O Hf O Hf O O Hf Hf O Hf Hf O O Hf O Hf O O Hf O O O O O O Hf O Hf O O Hf O O O Hf O Hf Hf O O Hf Hf O O O O Ge Ce Ge O O O O O O O Ge Ce O O Ce O Ce O O Ge O", "tags": "111011001000011111000100110010101011101010011011010000000011000001111111212212121112222111212211112111111221122112221222212122221122111211222112111111111111111111111111", "positions_angstrom": [[2.774, 3.447, 11.632], [10.292, 4.123, 9.37], [2.348, 0.44, 9.31], [2.556, 7.418, 8.579], [1.738, 2.213, 11.635], [1.996, 8.261, 12.052], [2.048, 0.667, 7.752], [3.734, 3.728, 5.818], [1.568, 9.588, 9.669], [0.396, 8.59, 7.534], [4.088, 7.032, 8.229], [5.14, 9.681, 6.7], [4.251, 5.845, 7.141], [6.785, 7.906, 15.688], [4.963, 0.25, 12.119], [2.328, 8.075, 15.187], [0.371, 7.393, 9.992], [1.238, 5.702, 11.788], [7.866, 5.01, 7.43], [4.957, 4.532, 6.503], [5.914, 10.472, 7.901], [8.288, 10.467, 9.119], [1.022, 4.642, 8.392], [4.654, 8.32, 7.439], [6.404, 1.343, 10.278], [6.144, 9.291, 10.078], [7.579, 8.41, 7.73], [7.849, 2.363, 8.169], [9.733, 3.518, 10.778], [9.134, 9.117, 5.658], [0.304, 2.982, 11.859], [1.551, 3.405, 7.48], [7.005, 4.242, 9.805], [1.189, 8.236, 8.883], [9.636, 8.196, 14.922], [0.816, 7.279, 11.566], [4.951, 7.927, 12.073], [7.139, 3.821, 8.249], [3.836, 5.673, 11.403], [9.204, 5.132, 5.286], [2.494, 4.924, 11.071], [6.347, 9.361, 5.624], [3.873, 10.435, 6.027], [2.206, 4.969, 9.455], [6.452, 6.118, 18.864], [7.524, 7.031, 5.543], [6.618, 3.32, 12.338], [1.696, 1.658, 10.112], [2.306, 0.413, 6.168], [3.91, 0.278, 9.712], [7.704, 5.474, 5.881], [7.001, 9.549, 8.724], [0.225, 5.644, 5.674], [2.143, 3.384, 5.938], [7.676, 8.526, 6.105], [5.615, 3.677, 7.72], [6.231, 4.824, 5.474], [2.024, 1.841, 5.435], [5.047, 6.798, 9.499], [8.863, 2.157, 10.556], [0.423, 7.21, 5.218], [0.58, 5.734, 7.268], [1.295, 9.807, 5.503], [1.266, 4.502, 5.11], [0.193, 8.676, 5.943], [5.037, 6.668, 11.114], [7.172, 4.486, 11.41], [7.855, 1.468, 9.521], [6.434, 5.947, 11.698], [2.138, 9.525, 16.006], [0.59, 3.244, 14.738], [5.297, 0.14, 10.548], [8.943, 6.292, 21.784], [1.421, -0.193, 14.786], [7.193, 9.044, 23.557], [5.446, 7.756, 23.178], [2.265, 6.864, 18.439], [1.948, 3.772, 21.594], [2.568, 1.875, 17.271], [3.697, 1.362, 23.616], [1.813, 5.517, 14.832], [4.616, 6.286, 14.296], [5.182, 7.214, 19.217], [8.95, 2.513, 23.182], [0.195, -0.072, 22.083], [5.451, 3.764, 21.597], [0.199, 1.362, 23.611], [9.537, -0.011, 13.043], [0.379, -0.31, 19.939], [7.042, 5.145, 19.979], [8.944, 7.756, 23.176], [9.085, 9.595, 19.29], [3.691, 9.046, 23.552], [7.195, 6.604, 23.604], [3.557, 2.385, 19.623], [5.675, 2.288, 17.678], [8.956, 1.05, 18.819], [7.113, 2.481, 19.976], [7.195, 5.173, 22.077], [0.051, 1.32, 14.306], [7.139, 9.911, 19.949], [1.68, 9.726, 17.512], [5.36, 9.242, 19.464], [0.691, 2.188, 19.517], [0.452, 6.167, 18.302], [3.692, 6.606, 23.603], [3.695, 3.801, 23.549], [1.994, 3.656, 19.513], [1.976, 0.596, 19.005], [0.191, 9.047, 23.548], [3.694, 5.175, 22.077], [2.13, 3.632, 15.976], [9.896, 7.88, 18.456], [7.199, 1.36, 23.618], [3.696, -0.072, 22.09], [0.197, 3.803, 23.545], [4.452, 1.532, 16.352], [5.449, 9.014, 21.599], [1.946, 6.294, 21.78], [5.45, 2.51, 23.184], [1.948, 1.042, 21.795], [6.158, 1.073, 15.149], [5.445, 6.288, 21.787], [0.203, 4.98, 19.911], [1.943, 9.018, 21.594], [8.948, 3.767, 21.594], [1.948, 2.514, 23.18], [5.448, 1.039, 21.802], [6.307, 7.238, 13.728], [5.561, 9.822, 17.52], [8.946, 1.042, 21.798], [7.197, -0.075, 22.09], [3.677, 4.995, 19.734], [1.923, 1.097, 12.744], [3.674, -0.286, 19.831], [1.944, 7.758, 23.173], [3.422, 5.192, 16.669], [5.441, 3.32, 19.431], [0.194, 5.177, 22.072], [7.2, 3.8, 23.552], [8.939, 9.017, 21.597], [9.024, 2.866, 19.605], [8.627, 7.828, 16.682], [0.196, 6.607, 23.599], [5.505, 5.08, 18.034], [1.288, 4.326, 17.706], [3.747, 2.833, 15.131], [3.865, 6.106, 18.223], [6.986, 1.348, 13.246], [9.174, 8.823, 13.363], [8.814, 4.612, 11.568], [3.681, -0.37, 15.84], [9.916, 6.097, 16.488], [9.999, 7.469, 12.481], [7.488, 8.762, 12.996], [5.07, 8.911, 14.347], [8.044, 6.02, 14.128], [3.273, 6.482, 15.386], [8.091, 1.504, 16.835], [4.243, 7.453, 16.757], [10.002, 1.021, 16.118], [3.275, 9.54, 13.22], [8.544, 2.117, 14.274], [10.036, 5.607, 14.393], [8.649, 3.363, 17.753], [8.386, 9.66, 17.32], [5.25, 8.796, 16.136], [7.5, 6.997, 18.116]]}, "run_times": ["melt and quench of 2 cells with the learned potential PET-MAD, 64 runs (168 atoms): 2,917 to 5,629 s each on 4 vCPUs (AMD EPYC, Intel Xeon).", "r²SCAN relaxation, 128 runs (168 atoms): 474 to 12,619 s each on 16 vCPUs (AMD EPYC, Intel Xeon).", "HSE06 single point, 4 runs (168 atoms): 518 to 1,249 s each on 16 vCPUs (AMD EPYC, Intel Xeon)."]}